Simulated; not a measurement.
{"formula": "Ag5Au2", "space_group": "C2/c", "property": "orbital make-up of the electronic states", "method": {"name": "r²SCAN, with Löwdin's projections of the states", "program": "our DFT code", "known_error": "In our tests on 61 crystals, our DFT code and VASP agreed within 0.05 eV on a centre and 1 point on a share nine times in ten, but another choice of orbitals often changes a share by 10 to 60% of itself, and typically moves a centre by 0.1 eV, or by 0.3 for an early metal's d and 0.7 for a metal's p."}, "notes": ["Our DFT code projects the states on free atoms' orbitals, made orthogonal by Löwdin's method, and our own script averages over energy, so counts and shares are approximate.", "A shell's centre is the mean energy of the middle 80% of its filled states, over all its element's atoms, and its marks are the means around their 10% and 90% points. Its count includes its share of the bonds, so a formally empty shell has one too.", "Energies are from the Fermi level, and states are counted down to −12 eV. A shell may have gaps between its marks, so its centre is a mean and needn't be a level. Weight in a distant band can pull a mark far out, and the centre too.", "Densities of states are of both spins, and are converged to about 5%, except beside narrow peaks and in dips. Those at the Fermi level are averaged over about 0.1 eV, so beside a steep edge they take in its tail.", "These states are calculated without spin–orbit coupling, which would split Au 5d."], "caution": "Some of these results are doubtful; see the notes after them.", "values": {"filled_shells": {"Ag 4d": {"electrons_per_atom": 9.9, "centre_eV": -4.68, "lower_mark_eV": -6.2, "upper_mark_eV": -3.1}, "Au 5d": {"electrons_per_atom": 9.8, "centre_eV": -4.29, "lower_mark_eV": -6.2, "upper_mark_eV": -2.8}}, "states_at_the_fermi_level_per_eV_per_atom": 0.27, "mean_states_per_eV_per_atom_in_ranges_from_the_fermi_level": {"−1.5 to 0 eV": 0.24, "−0.3 to 0 eV": 0.25, "0 to 0.3 eV": 0.28, "0 to 1.5 eV": 0.25}, "shares_at_the_fermi_level_percent": {"Ag 4d": 11, "Au 5d": 7, "the rest": 82}, "states_at_the_fermi_level_per_eV_per_atom_of_its_element": {"Ag 4d": 0.042, "Au 5d": 0.068}}, "structure": {"cell": {"a": 12.872, "b": 5.018, "c": 7.543, "beta": 92.72}, "sites": [["Ag", "4e", 0, 0.1673, 0.25], ["Ag", "8f", 0.1426, 0.1672, 0.9644], ["Ag", "8f", 0.215, 0.3348, 0.3222], ["Au", "8f", 0.0726, 0.333, 0.6078]], "relaxed_in": "r²SCAN", "starting_structure": "a calculated one from the Alexandria database"}, "ground_state": {"method": "r²SCAN", "program": "our DFT code", "energy_above_hull_meV_per_atom": 10, "magnetic_order": "none"}, "notes_on_the_results": {"notes": ["Within 1.5 eV of the Fermi level the density of states, per eV and atom and averaged over about 0.1 eV, is highest (0.28) at +0.20 eV. Within 1.5 eV of the Fermi level it is lowest (0.22) at −1.35 eV.", "The rest of the states lies in shells that aren't named, such as most elements' outer s, or in no orbital, as between the atoms. At the Fermi level it is so large that the named shells are a poor description. Most metals' empty p shells aren't projected on, so their neighbours' counts and shares take in part of that weight."]}, "run_times": {"this_property": ["Our DFT code, r²SCAN single point with density of states (14 atoms, 320 k-points, 1,764-point k-mesh for the density of states): 57 s on 16 vCPUs (AMD EPYC)."]}}